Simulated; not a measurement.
{"formula": "Bi4CdSe7", "space_group": "P-3m1", "property": "electric field gradients and quadrupole couplings", "method": {"name": "r²SCAN+rVV10", "program": "dft", "known_error": "In our tests on 74 crystals, 83 quadrupole couplings of various elements lay typically 10% from the measured ones, and within 25% four times in five, though small ones can be far off."}, "notes": ["The gradients are for atoms at rest. Vzz is the tensor's principal value of largest size. A coupling is the size of eQVzz/h, for the isotope's tabulated quadrupole moment Q (Stone, IAEA, INDC(NDS)-0833, 2021, and for Bi arXiv:2503.19488). A site's number counts its element's sites in the structure's order. The gradients are calculated with harder PAW data than usual, which can change the gradients at elements other than Bi by about a tenth.", "Spin–orbit coupling is left out, which can move the gradients at and beside Bi. In our tests it moved some heavy elements' by next to nothing, and Bi's in Bi₂Se₃ by over half.", "The remaining notes are on the crystal's structure and ground state.", "The ground state's two gaps alone don't show whether spin–orbit coupling has inverted the bands.", "Without spin–orbit coupling, the gap in r²SCAN+rVV10 of a compound of Pb, Bi or Po can be far wider than the real one, as it is in PbTe and Bi₂Te₃.", "With spin–orbit coupling a gap in r²SCAN+rVV10 is usually too narrow, unless the bands are inverted, so it needn't be nearer the real one than the gap without."], "values": {"sites": {"Bi1": {"Vzz_1e21_V_per_m2": 0.32, "asymmetry": 0.0, "Vzz_axis": "along c", "isotope": "209Bi", "quadrupole_coupling_size_MHz": 3.23, "highest_NQR_line_MHz": 0.538}, "Bi2": {"Vzz_1e21_V_per_m2": 1.58, "asymmetry": 0.0, "Vzz_axis": "along c", "isotope": "209Bi", "quadrupole_coupling_size_MHz": 16.1, "highest_NQR_line_MHz": 2.69}, "Cd": {"Vzz_1e21_V_per_m2": 1.07, "asymmetry": 0.0}, "Se1": {"Vzz_1e21_V_per_m2": 7.91, "asymmetry": 0.0}, "Se2": {"Vzz_1e21_V_per_m2": -3.56, "asymmetry": 0.0}, "Se3": {"Vzz_1e21_V_per_m2": -3.07, "asymmetry": 0.0}, "Se4": {"Vzz_1e21_V_per_m2": 1.77, "asymmetry": 0.0}}}, "structure": {"cell": {"a": 4.131, "c": 22.703}, "sites": [["Bi", "2d", "1/3", "2/3", 0.1541], ["Bi", "2d", "1/3", "2/3", 0.4146], ["Cd", "1a", 0, 0, 0], ["Se", "1b", 0, 0, 0.5], ["Se", "2c", 0, 0, 0.2221], ["Se", "2d", "1/3", "2/3", 0.6541], ["Se", "2d", "1/3", "2/3", 0.9324]], "relaxed_in": "r²SCAN+rVV10", "starting_structure": "a calculated one, made by putting other elements into a structure from the Materials Project or the Crystallography Open Database and relaxing it with the learned potential PET-OMat"}, "ground_state": {"method": "r²SCAN+rVV10", "program": "dft", "energy_above_hull_meV_per_atom": 3, "magnetic_order": "none"}, "notes_on_the_results": {"notes": ["By Löwdin's projections, Bi1's p orbital along the axis of Vzz holds 0.78 electrons, and the two across it 0.78 each on average; Bi2's p orbital along the axis of Vzz holds 0.78 electrons, and the two across it 0.78 each on average. These counts move charge from anions to cations, so they compare only between sites with like neighbours, and to about 0.03 electron. In our tests an imbalance of under 0.2 electron followed the gradient poorly."]}, "run_times": {"this_property": ["r²SCAN+rVV10 single point with electric field gradients (12 atoms, 144 k-points, 800 eV cutoff): 2.1 min on 4 vCPUs (Intel Xeon).", "r²SCAN+rVV10 single point (12 atoms, 144 k-points): 52 s on 4 vCPUs (Intel Xeon).", "Together these used 12 vCPU-minutes."]}}